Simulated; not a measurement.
{"formula": "Rh2FeSn", "space_group": "I4/mmm", "property": "relaxed structure and ground state", "method": {"name": "r²SCAN+rVV10", "program": "dft", "spin_orbit_shift_from": {"band gap": "r²SCAN+rVV10+SOC", "formation energy": "r²SCAN+rVV10+SOC"}, "in_general": "The crystal is relaxed with density functional theory in a plane-wave PAW code, using r²SCAN+rVV10, with spin. That is r²SCAN, a meta-GGA functional, with the nonlocal rVV10 term for dispersion forces. DFT starts from a learned potential's guess (PET-MAD or PET-OMat) where that lies near the starting structure, and from the starting structure too where the guess goes far. A few collinear magnetic orders are tried wherever a moment survives, and the relaxation keeps the starting symmetry unless such an order lowers it. All this is at 0 K, for perfectly ordered crystals, without zero-point energy, spin–orbit coupling or a Hubbard U.", "caveats": ["In our tests, without rVV10, r²SCAN made most magnetic metals' net moments too large, a few by over half. A weak moment can be several times too large, and even a large one may not be real.", "r²SCAN puts the magnetic metals Cr, Fe and Co too low in energy beside many of their compounds, so one that has been made can seem unstable, most of all where that element is among its competing phases. In our tests, the formation energies of CoSb, Co₂P, Zr₂Co, HfCo₂, FeGe, FeSi and Cr₃Si lay about 0.1 to 0.2 eV per atom above measured ones, but those of Pt's alloys with Cr or Fe (CrPt₃, FePt, FePt₃ and Fe₃Pt) lay about as far below."]}, "notes": ["r²SCAN puts the magnetic metals Cr, Fe and Co too low in energy beside many of their compounds, so one that has been made can seem unstable, most of all where that element is among its competing phases. In our tests, the formation energies of CoSb, Co₂P, Zr₂Co, HfCo₂, FeGe, FeSi and Cr₃Si lay about 0.1 to 0.2 eV per atom above measured ones, but those of Pt's alloys with Cr or Fe (CrPt₃, FePt, FePt₃ and Fe₃Pt) lay about as far below.", "In our tests, without rVV10, r²SCAN made most magnetic metals' net moments too large, a few by over half. A weak moment can be several times too large, and even a large one may not be real."], "values": {"volume_Å3_per_atom": 14.78, "density_g_per_cm3": 10.68, "formation_energy_eV_per_atom": -0.401, "cohesive_energy_eV_per_atom": 5.41, "band_gap_eV": 0.0, "formation_energy_with_spin_orbit_eV_per_atom": -0.397, "band_gap_with_spin_orbit_eV": 0.0, "magnetic_order": "ferromagnetic", "net_spin_moment_μB_per_formula_unit": 4.12, "largest_atomic_spin_moment_μB": 3.37}, "structure": {"cell": {"a": 4.118, "c": 6.974}, "sites": [["Rh", "4d", 0, 0.5, 0.25], ["Fe", "2a", 0, 0, 0], ["Sn", "2b", 0, 0, 0.5]], "relaxed_in": "r²SCAN+rVV10", "starting_structure": "a calculated one from the Materials Project", "before_relaxation": {"space_group": "I4/mmm", "cell": {"a": 4.131, "c": 7.022}, "sites": [["Rh", "4d", 0, 0.5, 0.25], ["Fe", "2a", 0, 0, 0], ["Sn", "2b", 0, 0, 0.5]]}}, "notes_on_the_results": {"notes": ["Relaxed Rh₂FeSn: space group I4/mmm, 4 atoms in the primitive cell, 14.78 Å³ per atom, 10.68 g/cm³", "Neighbours: Rh has 4 Fe at 2.70 Å, 4 Sn at 2.70 Å and 4 Rh at 2.91 Å [cuboctahedron]. Fe has 8 Rh at 2.70 Å and 4 Sn at 2.91 Å [cuboctahedron]. Sn has 8 Rh at 2.70 Å and 4 Fe at 2.91 Å [cuboctahedron].", "Formation energy: −0.401 eV per atom, from fcc Rh (space group Fm-3m), ferromagnetic bcc Fe (space group Im-3m) and grey Sn (space group Fd-3m).", "Magnetism: ferromagnetic, with a net moment of 4.12 μB per formula unit (μ₀M = 0.811 T). The moments within atomic spheres, whose radii are about 0.4 of each atom's shortest bond and so grow with it, are Rh 0.43, Fe 3.37 μB.", "This is the lowest state found from ten collinear starts. On the structure relaxed from parallel spins, rougher runs with fewer k-points give the states these energies in meV per Fe, by the share of Fe–Fe pairs that are opposed: parallel, 0; none at 4.11 Å, half at 4.54 Å and all at 6.98 Å, +61; half at 4.11 Å, 1/4 at 4.54 Å and none at 6.98 Å, +85; all at 4.11 Å, half at 4.54 Å and all at 6.98 Å, +104. With each relaxed and with the full k-points, the best other state of short period (all at 4.11 Å, half at 4.54 Å and none at 6.98 Å) lies 127 meV per Fe higher. An order that turns over less often, as with two layers up and two down, or unevenly, as with one spin in four, lies closer to parallel spins, at +60 meV per Fe with the full k-points, but isn't counted as the best other state. At least one more order whose period is longer than the shortest in its direction lies closer too, and isn't counted either. The list leaves out further states, from +132 up.", "Band gap (r²SCAN+rVV10): none, so it is a metal. The density of states at the Fermi level, averaged over about 0.1 eV, is 0.26 per eV per atom. Its spin polarisation is 8%, in favour of the minority spin.", "In r²SCAN+rVV10 it is a metal with spin–orbit coupling and without it. The coupling hardly changes the density of states at the Fermi level.", "Spin moments in μB with the coupling (and without it, on the same k-mesh), started from the ground state's own along c: Rh 0.43 (0.43), Fe 3.37 (3.37), net 4.11 (4.12) per formula unit. Orbital moments aren't counted.", "In r²SCAN+rVV10 the coupling raises the formation energy by 0.004 eV per atom, to −0.397."]}, "run_times": {"this_calculation": ["r²SCAN+rVV10 single point, 7 runs: from 6 s (4 atoms, 144 k-points, spin-polarised) to 16 s (8 atoms, 300 k-points, spin-polarised, light settings) on 4 vCPUs (AMD EPYC), summing to 64 s.", "r²SCAN+rVV10 single point, 8 runs (spin-polarised): from 7 s (16 atoms, 144 k-points, light settings) to 17 s (16 atoms, 392 k-points) on 16 vCPUs, summing to 82 s.", "r²SCAN+rVV10 relaxation (4 atoms, 600 k-points, spin-polarised, 5 steps): 13 s on 4 vCPUs (AMD EPYC).", "r²SCAN+rVV10 relaxation, 5 runs (spin-polarised): from 11 s (4 atoms, 3,888 k-points, 4 steps) to 29 s (16 atoms, 243 k-points, 4 steps) on 16 vCPUs, summing to 97 s.", "r²SCAN+rVV10 single point (4 atoms, 600 k-points, spin-polarised, light settings): 17 s on 4 vCPUs (AMD EPYC).", "r²SCAN+rVV10 single point with band energies (4 atoms, 3,888 k-points, bands at 301 k-points, spin-polarised): 9 s on 16 vCPUs (AMD EPYC).", "r²SCAN+rVV10 single point with density of states (4 atoms, 14×14×14 k-mesh, spin-polarised): 6 s on 16 vCPUs (AMD EPYC).", "r²SCAN+rVV10+SOC single point with density of states (4 atoms, 14×14×14 k-mesh): 94 s on 16 vCPUs (Intel Xeon).", "Together these used 83 vCPU-minutes."]}}